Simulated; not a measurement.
{"guest": "Sc", "face": "MnP-type RhSi(011)", "about": "Sc in place of Si, from the face inwards. That bears on whether it gathers at the face of a growing film of RhSi, or is buried in it. The face was cut from the crystal with a = 5.57, b = 3.11, c = 6.39 Å, with Si outermost.", "method": "Plane-wave PAW DFT in VASP 6.6.1, with its usual datasets at 450 eV. rev-vdW-DF2 made the structures, from the proposals of the learned potential PET-MAD. RPBE, BEEF-vdW and r²SCAN+rVV10 are single points on those, with all lengths scaled to each one's own lattice. The face is an ideal one, in a small cell with no other defect, and energies are electronic unless they say otherwise. The slab is Rh32Si32, 9.8 Å thick with its lowest 20 atoms held, in a cell of 0.79 nm² by 23.6 Å. Its k-mesh is 3×3 for structures and 4×4 shifted for energies, which are extrapolated from a Gaussian smearing of 0.2 eV, and have a dipole correction. The slab's runs have no spin, and each state was tested for a magnet from one start in rev-vdW-DF2. Against rev-vdW-DF2's, lengths are +0.8% in RPBE, +0.5% in BEEF-vdW, -0.5% in r²SCAN+rVV10. The guest is counted from solid Sc, and the atom that it replaces from solid Si, which needn't be in equilibrium with this compound.", "search": "One Si atom was replaced in each of 4 of its planes. At each site, PET-MAD relaxed 32 starts up to 1.5 Å off the site, and DFT the lowest one or two that stayed within 2.4 Å of it and left the other atoms on theirs. Any structure in which whole planes of the film had slid was set aside, even if lower, since these values are for the unfaulted film. The guest may be lower between the atoms, on top of the face, or where a neighbour has filled the site, none of which is sought here, and nor is any barrier.", "known_errors": ["Our check against measurements, mostly quoted ones, had only lone atoms in pure metals, with no halogen and only two on a lattice site. It added the interstitials' zero-point energies. For the deepest H's energy against the enthalpy of solution in the bulk, in 14 cases (H), rev-vdW-DF2 was off by a mean 0.11 eV (24% of their mean size), and by 21% in the changes between them, which met our mark. The first figure is 42% in RPBE, 52% in BEEF-vdW and 23% in r²SCAN+rVV10. For the face's state against the deepest, beside the enthalpy of segregation, in 15 cases (C, S, Si and H), rev-vdW-DF2 was off by a mean 0.29 eV (23% of their mean size), and by 56% in the changes between them, which missed our mark. The first figure is 25% in RPBE, 25% in BEEF-vdW and 30% in r²SCAN+rVV10. Those on a lattice site were off by 0.70 eV (50%) and 0.75 eV (79%), against measurements that we had marked beforehand as weak.", "In random samples, the differences between a case's states and tops moved by a mean 0.01 eV (1% of their mean size) and at most 0.10 eV, in 174 cases, with two more k-points each way in rev-vdW-DF2. Lone atoms' formation energies then moved by a mean 0.01 eV (1% of their mean size) and at most 0.14 eV, in 171 cases. The Bader charges' grid wasn't tested.", "Our DFT code, a second code with its own datasets, differed on the energies between states and tops by a mean 0.02 eV (1% of their mean size) and at most 0.14 eV, in 122 cases, and in r²SCAN+rVV10 by a mean 0.02 eV (1% of their mean size) and at most 0.15 eV, in 122 cases. It didn't repeat the formation energies.", "On lattice sites, a larger slab moved those differences in rev-vdW-DF2 by a mean 0.11 eV (13% of their mean size) and at most 0.53 eV, in 18 cases, and the formation energies by a mean 0.09 eV (5% of their mean size) and at most 0.59 eV, in 20 cases.", "Between the atoms, a larger slab moved those differences in rev-vdW-DF2 by a mean 0.08 eV (4% of their mean size) and at most 0.37 eV, in 9 cases, and the formation energies by a mean 0.05 eV (4% of their mean size) and at most 0.20 eV, in 9 cases.", "With three times the starts, on the same potential, 1 of 119 states and 1 of 15 tops were new or over 0.05 eV lower."], "sites": [{"site_under_the_outermost_atoms_Å": 0.0, "the_guest_lies": "in the site", "formation_energy_eV": {"rev-vdW-DF2": -0.39, "RPBE": -0.2, "BEEF-vdW": -0.37, "r²SCAN+rVV10": -0.42, "range": "0.22 eV, 64% of their mean size", "signs": "agree"}, "energy_over_that_at_4.2_Å_eV": {"rev-vdW-DF2": -1.32, "RPBE": -1.27, "BEEF-vdW": -1.3, "r²SCAN+rVV10": -1.5, "range": "0.23 eV, 17% of their mean size", "signs": "agree"}, "in_rev-vdW-DF2": {"move_off_the_site_Å": 0.58, "height_over_the_clean_face's_outermost_atoms_Å": 0.58, "nearest_neighbours_Å": {"Rh": [2.62, 2.63, 2.68, 2.69], "Si": [2.82]}, "bader_charge_e": 1.37, "largest_move_of_a_film_atom_Å": 0.17, "it_and_its_neighbours_Å": "Sc 0.00 0.00 0.58; Rh 2.24 0.53 -0.66; Rh -2.31 0.46 -0.59; Rh 1.01 -2.00 -0.89; Rh -0.15 2.28 -0.84; Si -1.31 -1.59 -1.34"}}, {"site_under_the_outermost_atoms_Å": 1.4, "the_guest_lies": "in the site", "formation_energy_eV": {"rev-vdW-DF2": 0.86, "RPBE": 1.01, "BEEF-vdW": 0.87, "r²SCAN+rVV10": 1.04, "range": "0.18 eV, 19% of their mean size", "signs": "agree"}, "energy_over_that_at_4.2_Å_eV": {"rev-vdW-DF2": -0.08, "RPBE": -0.06, "BEEF-vdW": -0.06, "r²SCAN+rVV10": -0.04, "range": "0.04 eV, of values near zero", "signs": "agree"}, "in_rev-vdW-DF2": {"move_off_the_site_Å": 0.53, "height_over_the_clean_face's_outermost_atoms_Å": -1.53, "nearest_neighbours_Å": {"Rh": [2.53, 2.55, 2.57, 2.6, 2.65, 2.72], "Si": [2.75, 3.03]}, "bader_charge_e": 1.42, "largest_move_of_a_film_atom_Å": 0.54, "it_and_its_neighbours_Å": "Sc 0.00 0.00 -1.53; Rh 0.78 0.90 -3.77; Rh 2.24 -0.16 -0.33; Rh 0.00 -2.14 -0.11; Rh -1.44 -1.02 -3.45; Rh -2.53 -0.25 -0.78; Rh -1.16 2.24 -0.53; Si 1.10 1.88 0.15; Si -0.16 2.85 -2.55"}}, {"site_under_the_outermost_atoms_Å": 2.6, "the_guest_lies": "in the site", "formation_energy_eV": {"rev-vdW-DF2": 0.09, "RPBE": 0.19, "BEEF-vdW": 0.08, "r²SCAN+rVV10": 0.16, "range": "0.11 eV, 85% of their mean size", "signs": "agree"}, "energy_over_that_at_4.2_Å_eV": {"rev-vdW-DF2": -0.84, "RPBE": -0.87, "BEEF-vdW": -0.85, "r²SCAN+rVV10": -0.93, "range": "0.09 eV, 10% of their mean size", "signs": "agree"}, "in_rev-vdW-DF2": {"move_off_the_site_Å": 0.35, "height_over_the_clean_face's_outermost_atoms_Å": -2.24, "nearest_neighbours_Å": {"Rh": [2.48, 2.59, 2.59, 2.66, 2.67, 2.74], "Si": [2.89, 2.93]}, "bader_charge_e": 1.46, "largest_move_of_a_film_atom_Å": 0.53, "it_and_its_neighbours_Å": "Sc 0.00 0.00 -2.24; Rh 0.53 1.02 -0.03; Rh -0.87 2.13 -3.43; Rh -0.79 -1.56 -0.32; Rh -2.18 -0.48 -3.67; Rh 0.25 -2.45 -3.27; Rh 2.38 -0.55 -3.48; Si 1.41 1.56 -4.21; Si 2.71 0.59 -1.30"}}, {"site_under_the_outermost_atoms_Å": 4.2, "the_guest_lies": "in the site", "formation_energy_eV": {"rev-vdW-DF2": 0.93, "RPBE": 1.06, "BEEF-vdW": 0.93, "r²SCAN+rVV10": 1.08, "range": "0.15 eV, 15% of their mean size", "signs": "agree"}, "in_rev-vdW-DF2": {"move_off_the_site_Å": 0.15, "height_over_the_clean_face's_outermost_atoms_Å": -4.2, "nearest_neighbours_Å": {"Rh": [2.53, 2.54, 2.55, 2.58, 2.59, 2.6], "Si": [2.8, 2.85]}, "bader_charge_e": 1.41, "largest_move_of_a_film_atom_Å": 0.34, "it_and_its_neighbours_Å": "Sc 0.00 0.00 -4.20; Rh 0.90 -2.23 -3.42; Rh -0.26 -1.31 -6.37; Rh -0.25 2.41 -3.42; Rh 2.29 0.33 -3.05; Rh -2.36 0.44 -3.24; Rh 1.03 1.32 -6.19; Si -1.38 -1.74 -2.51; Si -2.48 -0.84 -5.31"}}], "run_times": ["rev-vdW-DF2 single points on a crystal at several volumes in VASP, 3 runs (2 to 8 atoms): 395 to 872 s each on 16 vCPUs (AMD EPYC).", "RPBE single points on a crystal at several volumes in VASP, 3 runs (2 to 8 atoms): 23 to 295 s each on 16 vCPUs (AMD EPYC).", "BEEF-vdW single points on a crystal at several volumes in VASP, 3 runs (2 to 8 atoms): 395 to 846 s each on 16 vCPUs (AMD EPYC).", "r²SCAN+rVV10 single points on a crystal at several volumes in VASP, 3 runs (2 to 8 atoms): 231 to 819 s each on 16 vCPUs (AMD EPYC).", "a search with the learned potential PET-MAD, 5 runs (64 atoms): 35 to 66 s each on 16 vCPUs (AMD EPYC, Intel Xeon).", "rev-vdW-DF2 relaxation of a slab in VASP, with the learned potential PET-MAD choosing the steps, 7 runs (64 atoms): 908 to 1,092 s each on 16 vCPUs (AMD EPYC, Intel Xeon).", "rev-vdW-DF2 single point on a slab in VASP, with Bader's charges by critic2, 5 runs (64 atoms): 711 to 873 s each on 16 vCPUs (AMD EPYC, Intel Xeon).", "RPBE, BEEF-vdW and r²SCAN+rVV10 single points on a slab in VASP, 5 runs (64 atoms): 2,163 to 3,792 s each on 16 vCPUs (AMD EPYC).", "rev-vdW-DF2 test for spin in VASP, 5 runs (64 atoms): 1,634 to 7,884 s each on 16 vCPUs (AMD EPYC, Intel Xeon)."]}